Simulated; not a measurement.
{"formula": "CaY4S6", "space_group": "Cmcm", "property": "relaxed structure and formation energy", "method": {"name": "r²SCAN", "program": "dft", "known_error": "On compounds other than oxides and halides in our tests, it missed measured formation enthalpies by 0.06 eV per atom and volumes by 1.6% on average. Its competing phases and elements may have used any of our builds. Put on one zero, their energies agreed within 0.13 meV per atom in nine of ten, but about one magnetic run in fifty ended in another state."}, "notes": ["A learned potential took the relaxation's first steps, and DFT finished it. No distortion of lower symmetry was looked for, except any that an order of spins or orbitals brings, so the crystal may be unstable against one.", "The hull is built from a list of measured and predicted phases of these elements, in the same method. Most of those were relaxed by a learned potential and then loosely by DFT, which in a few left the potential's cell as it was.", "In our tests the cohesive energies of 22 transition metals missed by 0.4 eV per atom on average, and a compound carries its elements' errors in proportion.", "The states at the Fermi level are averaged over about 0.1 eV.", "A label such as Y1 counts that element's sites, in the structure's order.", "The formation energy is relative to fcc Ca, hcp Y (ferromagnetic in r²SCAN, unlike the real metal; the moments lower that metal by about 40 meV per Y atom) and orthorhombic S₈.", "Our list of phases has no other structure of this formula, so none was compared."], "values": {"formation_energy_eV_per_atom": -2.359, "energy_above_hull_meV_per_atom": 32, "cohesive_energy_eV_per_atom": 5.66, "band_gap_eV": 0.0, "states_at_fermi_level_per_eV_per_atom": 0.29, "unenhanced_sommerfeld_coefficient_mJ_per_K2_per_mol_of_atoms": 0.68, "density_g_per_cm3": 3.89, "volume_Å3_per_atom": 22.8, "magnetic_order": "none", "dimensions_of_bonding": 3, "is_polar": false, "nearest_neighbours_Å": {"Y–S": 2.67, "Ca–S": 2.79}, "neighbours": {"Ca": "8 S (2 at 2.79, 4 at 2.97 and 2 at 3.61 Å)", "Y1 and Y2": "6 S at 2.67 to 2.89 Å [YS₆ octahedron, angles 87 to 95°]", "S1": "6 Y (4 at 2.75 and 2 at 2.89 Å)", "S2": "2 Y at 2.67 Å and 2 Ca at 2.79 Å", "S3": "5 Y (2 at 2.75, 2 at 2.76 and 1 at 2.80 Å) and 1 Ca at 3.61 Å", "S4": "3 Y (1 at 2.72 and 2 at 2.73 Å) and 2 Ca at 2.97 Å"}, "shortest_distances_of_other_pairs_Å": {"Y–Y": 3.88, "Ca–Ca": 3.89}, "lowest_mixture_of_other_formulas": [{"formula": "Y5S6", "space_group": "C2/m", "share_of_atoms": 0.5, "formation_energy_eV_per_atom": -2.368, "structure_is_from": "Alexandria"}, {"formula": "Y3S4", "space_group": "C2/m", "share_of_atoms": 0.318, "formation_energy_eV_per_atom": -2.388, "structure_is_by_analogy": true}, {"formula": "CaS", "space_group": "Fm-3m", "share_of_atoms": 0.182, "formation_energy_eV_per_atom": -2.461, "structure_is_from": "the Materials Project"}], "energy_above_that_mixture_meV_per_atom": 32}, "structure": {"cell": {"a": 3.888, "b": 12.903, "c": 19.998}, "sites": [["Ca", "4c", 0, 0.1565, 0.25], ["Y", "8f", 0, 0.0939, 0.6313], ["Y", "8f", 0, 0.363, 0.5414], ["S", "4a", 0, 0, 0], ["S", "4c", 0, 0.8112, 0.25], ["S", "8f", 0, 0.2717, 0.0855], ["S", "8f", 0, 0.4546, 0.6639]], "relaxed_in": "r²SCAN", "before_relaxation": {"source": "a calculated one from the Alexandria database", "space_group": "Cmcm", "cell": {"a": 3.893, "b": 12.952, "c": 20.053}, "sites": [["Ca", "4c", 0, 0.1567, 0.25], ["Y", "8f", 0, 0.0938, 0.6311], ["Y", "8f", 0, 0.3626, 0.5413], ["S", "4a", 0, 0, 0], ["S", "4c", 0, 0.8109, 0.25], ["S", "8f", 0, 0.2712, 0.086], ["S", "8f", 0, 0.4546, 0.664]]}}, "notes_on_the_results": {"notes": ["Through its 8 S, Ca shares faces with 2 Ca, edges with 10 Y, and corners with 6 Y. Through its 6 S, Y1 shares edges with 3 Ca and 7 Y, and corners with 2 Ca and 4 Y (Y–S–Y 125 to 180°). Through its 6 S, Y2 shares edges with 2 Ca and 10 Y, and corners with 1 Ca and 4 Y (Y–S–Y 179 to 180°).", "No lower state came from starting with parallel spins."]}, "run_times": {"relaxation_and_ground_state": ["The learned potential PET-MAD, first guess at the structure, which DFT may not use (22 atoms): 13 s on 4 vCPUs (Intel Xeon).", "r²SCAN single point (22 atoms, 24 k-points, spin-polarised): 22 s on 4 vCPUs (AMD EPYC).", "r²SCAN single point, 4 runs (22 atoms): from 8 s (96 k-points, light settings) to 14 s (216 k-points) on 16 vCPUs (AMD EPYC), summing to 46 s.", "r²SCAN relaxation (22 atoms, 80 k-points, 5 steps): 15 s on 16 vCPUs (AMD EPYC).", "r²SCAN single point with band energies (22 atoms, 90 k-points, bands at 112 k-points): 25 s on 16 vCPUs (AMD EPYC).", "Together these used 25 vCPU-minutes."]}}